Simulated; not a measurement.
{"formula": "LaPt9In2", "space_group": "R-3m", "property": "plasma frequency and Fermi velocity", "method": {"name": "r²SCAN", "program": "The DFT code and BoltzTraP2 26.3.1", "known_error": "In our tests on 28 metals, its plasma frequencies missed the measured ones by 13% in the median and were mostly too high, most of all in the magnets Fe and FeSn, at 1.7 and 2.6 times the measured."}, "notes": ["BoltzTraP2 interpolated the bands from 728 irreducible k-points. The sums over the Fermi surface are at 300 K, without spin–orbit coupling. The plasma frequency is Drude's, unscreened. All electrons are taken to have one mean free path λ, which isn't calculated. Correlations that make electrons heavier are left out."], "structure": {"cell": {"a": 5.421, "c": 25.827}, "sites": [["La", "3a", 0, 0, 0], ["Pt", "3b", 0, 0, 0.5], ["Pt", "6c", 0, 0, 0.3333], ["Pt", "18h", 0.1641, 0.8359, 0.2474], ["In", "6c", 0, 0, 0.142]], "relaxed_in": "r²SCAN", "starting_structure": "a calculated one from the Alexandria database"}, "values": {"plasma_frequency_eV": 2.87, "rms_fermi_velocity_1e5_m_per_s": 3.47, "resistivity_times_mean_free_path_1e-16_ohm_m2": 22.4, "lowest_plasma_frequency_eV": 2.49, "highest_plasma_frequency_eV": 3.04, "resistivity_times_mean_free_path_along_best_axis_1e-16_ohm_m2": 20.8, "resistivity_times_mean_free_path_along_worst_axis_1e-16_ohm_m2": 26.3}, "ground_state": {"method": "r²SCAN", "program": "dft", "energy_above_hull_meV_per_atom": 105, "magnetic_order": "none"}, "notes_on_the_results": {"notes": ["The plasma frequency is 3.04 eV in the ab plane and 2.49 along c, with a root mean square of 2.87. On their own k-mesh, these sums have 0.48 states per eV and atom at the Fermi level.", "The resistivity times λ is 20.8 × 10⁻¹⁶ Ω m² in the ab plane and 26.3 along c, with a harmonic mean of 22.4."]}, "run_times": {"this_property": ["r²SCAN single point with band energies (12 atoms, 242 k-points, bands at 48 k-points): 35 s on 4 vCPUs (Intel Xeon).", "r²SCAN single point with band energies, 6 runs (12 atoms, 242 k-points): from 13 s (bands at 132 k-points) to 85 s (bands at 728 k-points) on 16 vCPUs (Intel Xeon), summing to 4.2 min.", "BoltzTraP2, band interpolation and Boltzmann transport, 4 runs (12 atoms): from 3 s (7 bands, 48 irreducible k-points) to 7 s (7 bands, 728 irreducible k-points) on 4 vCPUs (AMD EPYC), summing to 17 s.", "Together these used 71 vCPU-minutes."]}}